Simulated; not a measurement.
{"formula": "Ta3B4", "space_group": "Immm", "property": "vacancy", "of": {"defect": "Ta vacancy", "site": ["Ta", "2a", 0, 0, 0], "charge": 0}, "method": {"name": "r²SCAN supercell, relaxed in a fixed cell", "program": "dft", "known_error": "In 25 pure metals the vacancy's energy was 0.3 eV from the measured one on average and up to 1.1 eV off; no alloy or metallic compound was checked, and of magnetic compounds only two oxides, whose O vacancies were 0.3 and 0.9 eV too high."}, "notes": ["It is in a supercell of 63 atoms that repeats every 9.4 Å.", "In the compound the chemical potential of Ta is at most its element's, and wherever it is lower, the vacancy costs less by as much.", "An element's sites are numbered in the order in which the structure lists them.", "The values leave out spin–orbit coupling."], "structure": {"cell": {"a": 3.134, "b": 3.285, "c": 14.01}, "sites": [["Ta", "2a", 0, 0, 0], ["Ta", "4j", 0.5, 0, 0.1852], ["B", "4i", 0, 0, 0.4358], ["B", "4j", 0.5, 0, 0.3666]], "relaxed_in": "r²SCAN", "starting_structure": "a calculated one from the Materials Project"}, "values": {"formation_energy_with_its_atom_put_in_its_element_eV": 2.36, "the_same_with_no_atom_moved_eV": 2.57, "element_as": "bcc Ta (space group Im-3m)", "change_of_net_moment_muB": 0.0}, "ground_state": {"method": "r²SCAN", "program": "dft", "energy_above_hull_meV_per_atom": 0, "magnetic_order": "none"}, "notes_on_the_results": {"notes": ["Of the sites that DFT relaxed, the cheapest is Ta1.", "Relaxing moves the nearest atoms: 12 B by 0.04 Å inwards on average.", "The final run's finer k-points lowered the vacancy's energy by 0.08 eV, which is included. A learned potential (PET-OMat) gave DFT its first guesses, and found no other low minimum by pushing the atoms around this vacancy. Also relaxed: Ta2, 0.73 eV higher (its largest move is B's 0.09 Å). That comparison is only on the relaxation's coarser k-points."]}, "run_times": {"this_property": ["The learned potential PET-OMat, relaxations of a supercell with a vacancy (62 atoms, 2 defect positions): 26 s on 16 vCPUs (Intel Xeon).", "r²SCAN relaxation in a fixed cell, 3 runs (3×3×3 k-mesh): from 18 s (62 atoms, 5 steps) to 24 s (62 atoms, 4 steps) on 16 vCPUs (AMD EPYC), summing to 61 s.", "r²SCAN single point, 7 runs (62 atoms): from 12 s (3×3×3 k-mesh) to 55 s (6×6×6 k-mesh) on 16 vCPUs (AMD EPYC), summing to 4.0 min.", "r²SCAN single point, 2 runs (7 atoms): 5 s (243 k-points) and 13 s (1,944 k-points) on 4 vCPUs (AMD EPYC).", "Together these used 88 vCPU-minutes.", "Its runs, timed or not, include those on the perfect crystal, but not any shared ones behind its element's energy."]}}